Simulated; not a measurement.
{"material": "Ni2Zn3Si", "space_group": "Fd-3m (227)", "method": "Plane-wave PAW DFT in our DFT code, on a perfect, fully ordered crystal, which may really be disordered, or stable only at another pressure or temperature. The main method, r²SCAN, relaxed it at 0 K within its space group, and searched its primitive cell for a lower electronic or magnetic state. Its Fermi surface is in r²SCAN, PBEsol, LAK (the meta-GGA of Lebeda, Aschebrock and Kümmel) and HSE06, all from that structure and any moments, with no further search. Spin–orbit coupling is left out unless it's named. The interpolated bands were cut into sheets at a row of energies, for a thermal mean at 295 K, and Chambers's formula was summed over the electrons' semiclassical orbits on them, without magnetic breakdown. Except in any section on phonons, the scattering isn't calculated. Every state is assumed to have either the same mean free path λ or the same relaxation time, whose size then cancels from the weak-field Hall coefficient. In r²SCAN, PBEsol, LAK and HSE06 the sheets are the program's coarser ones, since the run with the usual ones failed. The Hall tensors for assumed scattering in r²SCAN, PBEsol, LAK and HSE06, at 295 K, and any bands' parts of them, come instead from further runs, in which our own code summed the weak-field limit of Chambers's formula over the sheets' triangles, with no orbits. Those sheets were cut at the usual accuracy, though in r²SCAN, PBEsol, LAK and HSE06 without the program's optional refinement.", "definitions": "The Hall tensor R is that of E = (R B) × J, and is negative for electrons. Its mean is a third of its trace. The Hall density is 1/|eR|, from that mean, and counts the carriers only for a single round pocket. ρλ is the resistivity times an equal path, and its mean is that of the mean conductivity. The Hall mobility is the size of the mean R over the mean resistivity, so in an anisotropic metal it mixes directions. It's left out where the anisotropy is extreme, or puts it above the mobility for every choice of axes. The ballistic conductance is per area of the named plane. x lies along a, y in the plane of a and b, and z at right angles to both.", "tests": "Our tests, as shares of a Hall tensor's largest component (or of 0.5e-10 m³/C, if that is more), for assumed scattering: in the main method, finer meshes and sheets moved about 4,000 metals' tensors at 0 K by a median 0.3%, about one in 100 by over 10%, and the worst by 56%. Our own sum over the triangles stands in for the orbits where the usual sheets failed, where ρλ differs over tenfold between directions, or where the tensors at 0 and 295 K lie very far apart. In PBEsol, VASP with BoltzTraP2 repeated 131 cells of up to 8 atoms within a median 2.5% for equal paths and 5% for equal times, though a tenth were over about 20% off, and the worst 73%. The finer settings moved the mean transverse magnetoresistance at 100 T nm by a median 0.3% of itself and up to 20%, where it's over 0.001%. HSE06's k-mesh is twice as coarse as the others', and neither it nor the phonons' meshes were tested.", "lab_check": "Our Hall coefficients missed their lab check, which was fixed beforehand for equal paths. In 15 nonmagnetic compounds at room temperature, two of them silicides and none an aluminide, the main method's differed from the measured ones by a median 59%, with one sign wrong, and 5 of 14 elements' signs were wrong too. For equal times the compounds' differed by 57%, with no sign wrong. With the phonons' own scattering they differed by 39%, with no sign wrong, in the 14 that gave a value. Most of the measurements are of films or were read off figures, and three doubtful ones were left out. Other studies of three of our worst misses, which we looked for only afterwards, differ from those used by up to tenfold and lie nearer to ours, so these figures may overstate our errors up to twofold.", "series": ["Crystals in Fd-3m with 8 Ni, 4 Si and 12 X in the primitive cell: Hall coefficients"], "doubts": ["Some of these results are doubtful; see the notes after them."], "with_the_phonons'_scattering": "Its phonons weren't calculated, so its stability is unchecked too.", "Hall_coefficient_at_295_K_for_assumed_scattering_1e-10_m3_C": {"r²SCAN": {"equal_mean_free_paths": 2.17, "equal_relaxation_times": 1.64}, "PBEsol": {"equal_mean_free_paths": 2.18, "equal_relaxation_times": 1.77}, "LAK": {"equal_mean_free_paths": 2.18, "equal_relaxation_times": 1.54}, "HSE06": {"equal_mean_free_paths": 1.9, "equal_relaxation_times": 1.22}}, "its_mean_for_equal_paths": {"sign": "All 4 methods with a value have it positive, though they share that assumption.", "range_across_methods_1e-10_m3_C": 0.28, "as_percent_of_their_mean_size": 13.0}, "from_that_mean": {"r²SCAN": {"sign": "as of holes", "Hall_density_1e22_per_cm3": 2.88, "Hall_density_per_atom": 0.356, "Hall_mobility_for_each_nm_of_path_cm2_V_s": 1.69}, "PBEsol": {"sign": "as of holes", "Hall_density_1e22_per_cm3": 2.87, "Hall_density_per_atom": 0.355, "Hall_mobility_for_each_nm_of_path_cm2_V_s": 1.71}, "LAK": {"sign": "as of holes", "Hall_density_1e22_per_cm3": 2.86, "Hall_density_per_atom": 0.354, "Hall_mobility_for_each_nm_of_path_cm2_V_s": 1.68}, "HSE06": {"sign": "as of holes", "Hall_density_1e22_per_cm3": 3.28, "Hall_density_per_atom": 0.406, "Hall_mobility_for_each_nm_of_path_cm2_V_s": 1.46}}, "by_band_in_r²SCAN_for_equal_paths": {"about": "The bands near the Fermi level, upwards in energy, but for those with next to no part. Two that a screw axis sticks together on a face of the zone count as one.", "bands": [{"percent_of_the_conductivity": 1.5, "part_of_the_mean_Hall_coefficient_1e-10_m3_C": 0.254}, {"percent_of_the_conductivity": 3.0, "part_of_the_mean_Hall_coefficient_1e-10_m3_C": 0.41}, {"percent_of_the_conductivity": 5.4, "part_of_the_mean_Hall_coefficient_1e-10_m3_C": 0.576}, {"percent_of_the_conductivity": 21.7, "part_of_the_mean_Hall_coefficient_1e-10_m3_C": 1.19}, {"percent_of_the_conductivity": 24.6, "part_of_the_mean_Hall_coefficient_1e-10_m3_C": 0.306}, {"percent_of_the_conductivity": 23.8, "part_of_the_mean_Hall_coefficient_1e-10_m3_C": -0.133}, {"percent_of_the_conductivity": 20.2, "part_of_the_mean_Hall_coefficient_1e-10_m3_C": -0.432}]}, "magnetoresistance": {"about": "The rise of the resistivity in a field, in % and to no finer than 0.001, for equal paths. It depends only on the field times the path. A mean is over fields and currents along x, y and z. These values have no lab check.", "transverse_mean": {"r²SCAN": {"100 T nm": 3.6, "1000 T nm": 50.0}, "PBEsol": {"100 T nm": 3.8, "1000 T nm": 52.0}, "LAK": {"100 T nm": 3.4, "1000 T nm": 48.0}, "HSE06": {"100 T nm": 3.5, "1000 T nm": 49.0}}, "longitudinal_mean": {"r²SCAN": {"100 T nm": 2.2, "1000 T nm": 35.0}, "PBEsol": {"100 T nm": 2.4, "1000 T nm": 35.0}, "LAK": {"100 T nm": 2.0, "1000 T nm": 33.0}, "HSE06": {"100 T nm": 2.1, "1000 T nm": 34.0}}}, "Fermi_surface": {"r²SCAN": {"rho_lambda_1e-16_ohm_m2": 12.8, "mean_speed_1e5_m_s": 6.39, "ballistic_conductance_1e15_S_m2": {"(001)": 0.577, "(110)": 0.584, "(111)": 0.578}}, "PBEsol": {"rho_lambda_1e-16_ohm_m2": 12.7, "mean_speed_1e5_m_s": 6.24, "ballistic_conductance_1e15_S_m2": {"(001)": 0.581, "(110)": 0.592, "(111)": 0.583}}, "LAK": {"rho_lambda_1e-16_ohm_m2": 13.0, "mean_speed_1e5_m_s": 6.22, "ballistic_conductance_1e15_S_m2": {"(001)": 0.57, "(110)": 0.575, "(111)": 0.571}}, "HSE06": {"rho_lambda_1e-16_ohm_m2": 13.0, "mean_speed_1e5_m_s": 7.93, "ballistic_conductance_1e15_S_m2": {"(001)": 0.57, "(110)": 0.577, "(111)": 0.573}}}, "at_0_K": {"Hall_coefficient_1e-10_m3_C": {"r²SCAN": {"equal_mean_free_paths": 2.18, "equal_relaxation_times": 1.64}}, "largest_change_of_a_component_with_finer_meshes_and_sheets_in_r²SCAN": {"equal_mean_free_paths": {"1e-10_m3_C": 0.003, "percent_of_the_largest_component": 0.1}, "equal_relaxation_times": {"1e-10_m3_C": 0.003, "percent_of_the_largest_component": 0.2}}}, "copper_calculated_likewise": {"Hall_coefficient_at_295_K_1e-10_m3_C": {"with_the_phonons'_scattering": {"r²SCAN": -0.399, "PBEsol": -0.389, "RPBE": -0.477}, "equal_mean_free_paths": {"r²SCAN": -0.357, "PBEsol": -0.358, "LAK": -0.35, "HSE06": -0.375}, "equal_relaxation_times": {"r²SCAN": -0.452, "PBEsol": -0.453, "LAK": -0.444, "HSE06": -0.472}}, "transverse_magnetoresistance_at_100_T_nm_percent": {"r²SCAN": 0.027, "PBEsol": 0.027, "LAK": 0.027, "HSE06": 0.028}}, "structure_in_r²SCAN": {"conventional_cell": {"lengths_A": [10.5901, 10.5901, 10.5901], "angles_deg": [90.0, 90.0, 90.0]}, "primitive_vectors_A": [[0.0, 5.2951, 5.2951], [5.2951, 0.0, 5.2951], [5.2951, 5.2951, 0.0]], "fractional_sites": [["Ni", 0.8362, 0.8362, 0.8362], ["Ni", 0.8362, 0.8362, 0.4915], ["Ni", 0.8362, 0.4915, 0.8362], ["Ni", 0.4915, 0.8362, 0.8362], ["Ni", 0.4138, 0.4138, 0.7585], ["Ni", 0.4138, 0.4138, 0.4138], ["Ni", 0.4138, 0.7585, 0.4138], ["Ni", 0.7585, 0.4138, 0.4138], ["Zn", 0.4373, 0.0627, 0.0627], ["Zn", 0.0627, 0.4373, 0.4373], ["Zn", 0.0627, 0.4373, 0.0627], ["Zn", 0.4373, 0.0627, 0.4373], ["Zn", 0.0627, 0.0627, 0.4373], ["Zn", 0.4373, 0.4373, 0.0627], ["Zn", 0.8127, 0.1873, 0.8127], ["Zn", 0.1873, 0.8127, 0.1873], ["Zn", 0.1873, 0.8127, 0.8127], ["Zn", 0.8127, 0.1873, 0.1873], ["Zn", 0.1873, 0.1873, 0.8127], ["Zn", 0.8127, 0.8127, 0.1873], ["Si", 0.625, 0.625, 0.625], ["Si", 0.625, 0.625, 0.125], ["Si", 0.625, 0.125, 0.625], ["Si", 0.125, 0.625, 0.625]]}, "notes_on_the_results": {"doubts": ["In HSE06 the program warned of a possible lower state, with a gap or unpaired spins, though true metals can get that warning too. None was searched for."]}, "run_times": ["r²SCAN relaxation of the crystal, with a search for lower electronic states, in our DFT code (24 atoms): 231 s on 32 vCPUs (AMD EPYC 9755).", "r²SCAN Fermi sheets at 295 K, with their orbits in a magnetic field, in our DFT code, in which at least one calculation stopped for want of memory: 718 s on 16 vCPUs (Intel Xeon).", "r²SCAN Fermi sheets at 295 K, with their orbits in a magnetic field, in our DFT code (24 atoms): 277 s on 16 vCPUs (Intel Xeon).", "r²SCAN Fermi sheets at 0 K, with their orbits in a magnetic field, in our DFT code, 2 runs (24 atoms): 66 to 150 s each on 16 vCPUs (Intel Xeon).", "PBEsol Fermi sheets at 295 K, with their orbits in a magnetic field, in our DFT code, in which at least one calculation stopped for want of memory: 486 s on 16 vCPUs (Intel Xeon).", "PBEsol Fermi sheets at 295 K, with their orbits in a magnetic field, in our DFT code (24 atoms): 109 s on 16 vCPUs (Intel Xeon).", "LAK Fermi sheets at 295 K, with their orbits in a magnetic field, in our DFT code, in which at least one calculation stopped for want of memory: 369 s on 16 vCPUs (AMD EPYC 9755).", "LAK Fermi sheets at 295 K, with their orbits in a magnetic field, in our DFT code (24 atoms): 61 s on 16 vCPUs (AMD EPYC).", "HSE06 Fermi sheets at 295 K, with their orbits in a magnetic field, in our DFT code, in which at least one calculation stopped for want of memory: 449 s on 16 vCPUs (Intel Xeon).", "HSE06 Fermi sheets at 295 K, with their orbits in a magnetic field, in our DFT code (24 atoms): 118 s on 16 vCPUs (AMD EPYC).", "r²SCAN Fermi sheets at 295 K, for the sum over their triangles, in our DFT code (24 atoms): 80 s on 16 vCPUs (Intel Xeon).", "PBEsol Fermi sheets at 295 K, for the sum over their triangles, in our DFT code (24 atoms): 73 s on 16 vCPUs (Intel Xeon).", "LAK Fermi sheets at 295 K, for the sum over their triangles, in our DFT code (24 atoms): 190 s on 16 vCPUs (AMD EPYC).", "HSE06 Fermi sheets at 295 K, for the sum over their triangles, in our DFT code (24 atoms): 318 s on 16 vCPUs (Intel Xeon)."]}